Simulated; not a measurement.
{"property": "core-level binding energies and their shifts (XPS)", "surface": "hydroxylated monoclinic HfO₂(-111), with 2.3 terminal OH and 2.3 bridging OH per nm²", "species": "SiMe3(OMe) (methoxytrimethylsilane), adsorbed whole. Its O is bonded to 1 Hf of the surface.", "structure_from": "r²SCAN+rVV10 in our DFT code relaxed it, after a search with a learned potential. It's the lowest structure found in which the adsorbate stays whole, but the search also met a lower product of a reaction. In that functional it lies at -1.37 eV from the clean slab and the free adsorbate.", "series": ["Core levels after adsorption of trimethylsilyl compounds, Me3SiX, on hydroxylated monoclinic HfO₂(-111), with 2.3 terminal OH and 2.3 bridging OH per nm², changing the group X", "Core levels after adsorption of SiMe3(OMe) on hydroxylated crystalline oxides, changing the oxide", "Core levels after adsorption of SiMe3(OMe) on the metals, nitrides and oxides that meet in selective deposition, changing the surface", "Core levels after adsorption of SiMe3(OMe) on monoclinic HfO₂(-111), changing how the surface is ended"], "slab": "The slab was cut from the bulk crystal, with 3 trilayers, of which the lowest is held. Water was split on it, at places that were sought with the learned potential PET-MAD and ranked in r²SCAN+rVV10. Its back has the same ending, which is held too. Here its cell has 24 H, 79 O, 36 Hf, Si and 4 C in all, on 1.31 nm², which makes 0.76 of the added species per nm². A terminal OH can lean over to bridge two Hf at almost no change of energy, so an adsorbate can move it. On the like face of ZrO₂ every OH is bridging.", "definition": "A binding energy is the energy that takes one electron out of that atom's core shell, with the other electrons relaxed and the nuclei held, as in the main line of an X-ray photoelectron spectrum (XPS). It counts from the clean face's vacuum level, with the substrate's own lines held where they are on the clean face, as spectra are aligned in practice. A measured spectrum counts from the sample's Fermi level, and so lies several eV lower, so it's the distances between the lines here, the substrate's included, that compare with one. A shift is this line less the other, so that a positive one is a higher binding energy. Its initial-state part is the change in the depth of the shell's Kohn–Sham level without a hole, and its final-state part is the rest, which is negative where the hole is better screened. Satellites, multiplets and vibrations are left out.", "method": "Plane-wave PAW DFT in VASP 6.6.1, in r²SCAN, HSE06 and PBEsol, all on that one structure, with a cutoff of 450 eV, real-space projectors, Gaussian smearing of 0.05 eV, the Γ point, and the Coulomb kernel cut off across the vacuum. The PAW files are H, O, Hf_sv_GW, Si_GW and C. Each energy is the difference of two self-consistent total energies, with and without the hole (ΔSCF). The hole is spherical and has no spin, and the rest of the core is frozen. The runs have no spin. The electron leaves the slab. Our own classical correction turns the thin slab, with a hole in every cell, into a thick solid with one hole. It treats the hole as a charge in a layered dielectric (after Komsa and Pasquarello, Phys. Rev. Lett. 110, 095505, 2013), whose permittivity is the slab's own answer to a field in r²SCAN. With a hole the bands' fillings are held, with few or no empty bands, so VASP's warnings of too few bands and of their order are expected. The energy is minimised until a step gains under 3 meV, or for at most 16 steps (twice, if those still gain over 30), in PBEsol from the ground state's orbitals, and then in each other functional from the last one's. That aims at the state which grows out of the ground state, though where the hole pulls an empty level down, electrons can drift into it. Charges are Bader's, from critic2, and count the hole's own. They're only a rough guide to a shift, since a hole makes its atom's basin swell, and the border between two atoms of one element moves easily. So a species' gain of Bader electrons overstates what the hole draws from the slab, most of all where its atom is bonded to the surface. A bond here is a distance within about 0.4 Å of the sum of two covalent radii.", "scale": "The calculation gives only differences, so each functional is made to match one measured line of each element, which no shift depends on: Si 2p3/2 at 107.1 eV in SiH4 gas (our estimate from the 107.3 eV that Ozaki et al., 2016 give for Si 2p, which we take for the doublet's centre); O 1s at 539.9 eV in H2O gas (as given by Ozaki et al., 2016); C 1s at 290.84 eV in CH4 gas (as given by Wang and Chong, 2025); Hf 4f7/2 at 14.2 eV from the Fermi level in hafnium (as given by the X-Ray Data Booklet), with HSE06 made to match r²SCAN on HfCl4 gas instead. ", "known_errors": "Our lab check was on OH, water and small molecules on oxides, half of them on TiO₂. r²SCAN missed 14 measured shifts between two lines of one element in one sample by 0.30 eV on average, or 11% of their mean size (HSE06 by 0.31 eV and PBEsol by 0.29 eV), and by 1.1 at most, and had the right sign in 14 of the 14 of 0.2 eV or more. It missed 4 distances between lines of unlike elements by 0.34 eV on average, or 0.16% (HSE06 by 0.26 eV and PBEsol by 0.53 eV), and by 0.5 at most. That met our own marks. It had no case like this one, with such a species on this sort of substrate, so these values' errors may be larger. A transition metal's own line in a compound is less sure: r²SCAN missed 6 measured shifts of Ti, Cr, Fe and Co between gases by 0.45 eV on average, or 18% (HSE06 by 0.30 eV). The scale of Hf is set in a metallic crystal, and carries over to other materials less well. On such scales r²SCAN's binding energies of gases were off from measurements by -0.1 to +0.1 eV for Sn, -1.2 to -0.3 eV for Ti, -1.1 to -0.3 eV for Cr, +0.3 to +0.4 eV for Fe and +0.2 to +0.9 eV for Co (at most 0.3%), and no other element was tested. A distance between such a line and another element's has that error too, and shifts between like compounds should be surer. On the molecules by which we chose the PAW files, r²SCAN's shifts differed on average from those of all-electron PySCF, whose whole core relaxes, by 0.18 eV for Si (7%; 6 molecules; 0.11 eV in the final-state part alone), 0.03 eV for O (2%; 8 molecules; 0.05 eV in the final-state part alone), 0.05 eV for C (1%; 10 molecules; 0.03 eV in the final-state part alone) and 0.04 eV for Hf (2%; 3 molecules; 0.25 eV in the final-state part alone). In tests on a few insulators and semiconductors, a line moved by 0.03 eV on average and 0.16 at most with the holes twice as far apart, at the same coverage (21 holes, in PBEsol); by 0.03 eV on average and 0.10 at most with a thicker slab (9 holes, in PBEsol); by 0.01 eV on average and 0.08 at most with a finer k-mesh (15 holes, in PBEsol); by 0.03 eV on average and 0.13 at most with a cutoff of 600 eV and exact projectors (9 holes, in r²SCAN). Between our thin slabs of one compound, the distance of the substrate's own lines from each other varies by up to about 0.4 eV (0.7 in SrTiO₃). No shift of a surface species from a free molecule was checked against measurements, and such a one also has the error of the face's vacuum level. The lines are for this coverage, and include the field of the species in the other cells. In three PBEsol tests outside metals, a quarter of the coverage moved a line by 0.14 to 0.37 eV, or 14 to 27% of the species' change to the vacuum level. A line also depends on its structure: bonds 0.02 Å shorter moved one molecule's Hf 4f by 0.22 eV.", "substrate": {"about": "Its own lines are of a hole on one atom near the clean slab's middle, which is only 5 Å under its outermost atoms, moved by their initial-state shifts to the mean of that element's atoms there.", "binding_energy_eV": {"Hf 4f7/2": {"r²SCAN": 21.33, "HSE06": 21.31, "PBEsol": 20.97}, "O 1s": {"r²SCAN": 535.2, "HSE06": 535.2, "PBEsol": 535.35}}, "standard_deviation_of_those_atoms'_levels_in_r²SCAN_eV": {"Hf": 0.05, "O": 0.21}, "electronic_permittivity_in_the_slab's_middle_in_r²SCAN": 4.5, "change_of_the_vacuum_level_from_the_clean_face's_in_r²SCAN_eV": -0.74}, "lines": [{"line": "Si 2p3/2", "atom": "Si1", "which_is": "Si in SiMe3(OMe), bonded to O and 3 C", "atoms_like_it_with_itself": 1, "bond_lengths_ang": {"O": [1.72], "C": [1.85, 1.87, 1.87]}, "height_over_the_clean_face's_outermost_heavy_atom_ang": 1.8, "binding_energy_eV": {"r²SCAN": 106.56, "HSE06": 106.6, "PBEsol": 106.48}, "shifts": [{"from": "free SiMe3(OMe)'s Si bonded to O and 3 C", "eV": {"r²SCAN": 0.24, "HSE06": 0.26, "PBEsol": 0.17}, "initial-state_part_in_r²SCAN_eV": 1.31, "final-state_part_in_r²SCAN_eV": -1.07}], "in_r²SCAN": {"bader_charge_without_and_with_the_hole_e": [2.88, 2.1], "species'_gain_of_bader_electrons_with_the_hole": 0.11, "correction_for_the_hole's_images_already_included_eV": 2.87}}, {"line": "O 1s", "atom": "O2", "which_is": "O in SiMe3(OMe), bonded to C and Si, and to Hf of the surface", "atoms_like_it_with_itself": 1, "bond_lengths_ang": {"C": [1.45], "Si": [1.72], "surface Hf": [2.32]}, "height_over_the_clean_face's_outermost_heavy_atom_ang": 0.7, "binding_energy_eV": {"r²SCAN": 538.13, "HSE06": 538.11, "PBEsol": 538.15}, "shifts": [{"from": "the substrate's own line", "eV": {"r²SCAN": 2.93, "HSE06": 2.92, "PBEsol": 2.8}, "initial-state_part_in_r²SCAN_eV": 1.82, "final-state_part_in_r²SCAN_eV": 1.11}, {"from": "free SiMe3(OMe)'s O bonded to C and Si", "eV": {"r²SCAN": 0.55, "HSE06": 0.56, "PBEsol": 0.47}, "initial-state_part_in_r²SCAN_eV": 2.04, "final-state_part_in_r²SCAN_eV": -1.49}], "in_r²SCAN": {"bader_charge_without_and_with_the_hole_e": [-1.37, -0.8], "species'_gain_of_bader_electrons_with_the_hole": 0.14, "correction_for_the_hole's_images_already_included_eV": 2.74}}, {"line": "C 1s", "atom": "C3", "which_is": "C in SiMe3(OMe), bonded to 3 H and Si", "atoms_like_it_with_itself": 3, "bond_lengths_ang": {"H": [1.09, 1.09, 1.09], "Si": [1.87]}, "height_over_the_clean_face's_outermost_heavy_atom_ang": 3.4, "binding_energy_eV": {"r²SCAN": 289.86, "HSE06": 289.9, "PBEsol": 289.87}, "shifts": [{"from": "free SiMe3(OMe)'s C bonded to 3 H and Si", "eV": {"r²SCAN": 0.05, "HSE06": 0.07, "PBEsol": 0.01}, "initial-state_part_in_r²SCAN_eV": 0.92, "final-state_part_in_r²SCAN_eV": -0.87}], "in_r²SCAN": {"bader_charge_without_and_with_the_hole_e": [-0.71, -1.39], "species'_gain_of_bader_electrons_with_the_hole": 0.09, "range_of_the_like_atoms'_initial-state_shifts_from_this_one_eV": [-0.25, 0.11], "correction_for_the_hole's_images_already_included_eV": 3.08}}, {"line": "C 1s", "atom": "C4", "which_is": "C in SiMe3(OMe), bonded to 3 H and O", "atoms_like_it_with_itself": 1, "bond_lengths_ang": {"H": [1.08, 1.09, 1.09], "O": [1.45]}, "height_over_the_clean_face's_outermost_heavy_atom_ang": 1.4, "binding_energy_eV": {"r²SCAN": 291.83, "HSE06": 291.88, "PBEsol": 291.71}, "shifts": [{"from": "free SiMe3(OMe)'s C bonded to 3 H and O", "eV": {"r²SCAN": -0.3, "HSE06": -0.27, "PBEsol": -0.36}, "initial-state_part_in_r²SCAN_eV": 0.98, "final-state_part_in_r²SCAN_eV": -1.28}], "in_r²SCAN": {"bader_charge_without_and_with_the_hole_e": [0.47, -0.61], "species'_gain_of_bader_electrons_with_the_hole": 0.12, "correction_for_the_hole's_images_already_included_eV": 2.79}}, {"line": "Hf 4f7/2", "atom": "Hf5", "which_is": "surface Hf bonded to 6 O, and to O of the species", "atoms_like_it_with_itself": 1, "bond_lengths_ang": {"O": [2.05, 2.07, 2.16, 2.17, 2.19, 2.21], "species O": [2.32]}, "height_over_the_clean_face's_outermost_heavy_atom_ang": -1.6, "binding_energy_eV": {"r²SCAN": 21.6, "HSE06": 21.61, "PBEsol": 21.23}, "shifts": [{"from": "the substrate's own line", "eV": {"r²SCAN": 0.28, "HSE06": 0.31, "PBEsol": 0.25}, "initial-state_part_in_r²SCAN_eV": 0.19, "final-state_part_in_r²SCAN_eV": 0.09}], "in_r²SCAN": {"bader_charge_without_and_with_the_hole_e": [2.68, 2.82], "correction_for_the_hole's_images_already_included_eV": 2.39}}], "agreement_of_the_functionals": {"shifts_whose_sign_they_agree_on": 5, "shifts_whose_sign_they_disagree_on": 0, "other_shifts_within_0.1_eV_of_zero_in_one_or_more": 1, "their_mean_span": "0.09 eV, or 12% of the shifts' mean size"}, "clean_face's_top_atoms'_binding_energies_in_r²SCAN_eV": ["O bonded to H and Hf, 0.0 Å deep: 535.96", "Hf bonded to 7 O, 1.9 Å deep: 21.28", "Hf bonded to 7 O, 2.2 Å deep: 21.59", "O bonded to H and 2 Hf, 0.6 Å deep: 536.22", "O bonded to 3 Hf, 1.3 Å deep: 534.75", "O bonded to 3 Hf, 1.2 Å deep: 535.15", "Hf bonded to 6 O, 1.9 Å deep: 21.52", "O bonded to 4 Hf, 2.8 Å deep: 535.51", "O bonded to 3 Hf, 2.0 Å deep: 534.75", "O bonded to 3 Hf, 1.7 Å deep: 535.11", "O bonded to 3 Hf, 3.2 Å deep: 535.19"], "structure": {"about": "In Å, with z along the outward normal. The atoms with lines are numbered, and the rest of the species and the slab's nearest atoms follow.", "cell_ang": [[11.87, 0.0, 0.0], [-4.945, 11.033, 0.0], [0.0, 0.0, 25.0]], "atoms": ["Si1 0.00 0.00 0.00", "O2 0.24 -1.35 -1.04", "C3 0.91 -0.37 1.59", "C4 0.44 -2.60 -0.33", "Hf5 0.55 -1.46 -3.34", "C -1.82 0.13 0.30", "H -2.04 0.95 0.99", "H -2.20 -0.79 0.76", "H -2.38 0.30 -0.62", "H 1.98 -0.51 1.41", "H 0.81 0.51 2.24", "H 0.54 -1.23 2.14", "C 0.78 1.55 -0.67", "H 1.17 2.16 0.15", "H 0.06 2.17 -1.21", "H 1.67 1.30 -1.28", "H 1.41 -2.60 0.17", "H 0.41 -3.40 -1.06", "H -0.36 -2.73 0.40", "O 1.81 0.13 -3.69", "O 1.54 -2.40 -4.89", "H -1.32 3.80 -1.22", "O -1.22 -1.43 -4.56", "O 2.35 -2.27 -2.43", "O -0.38 -3.43 -3.13", "O -0.55 0.42 -2.96", "O 3.57 0.08 -1.75", "O -3.36 1.45 -2.41", "H -1.93 -3.66 -1.25", "H -2.85 2.21 -2.03", "Hf 0.71 1.95 -3.68", "O 0.27 3.99 -3.10", "H 2.85 -1.52 -2.01", "O 2.73 2.50 -3.51", "O -2.10 3.77 -1.77", "H 4.41 0.04 -1.28", "O -2.73 -3.59 -1.77", "O 2.07 -4.86 -3.51", "Hf 3.81 0.65 -3.71", "Hf 3.29 -3.27 -4.02", "Hf 0.05 -5.43 -3.72", "Hf -2.44 -3.03 -3.71", "Hf -2.31 0.40 -4.02"]}, "run_times": ["the ground state of a slab in VASP, in PBEsol and then r²SCAN and then HSE06, with its answer to a field (144 atoms): 3,175 s on 16 vCPUs (AMD EPYC).", "a core hole of a slab in VASP, in PBEsol and then r²SCAN and then HSE06, 5 runs (144 atoms): 2,314 to 3,124 s each on 16 vCPUs (AMD EPYC)."]}